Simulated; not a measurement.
{"formula": "C5H7N3O2S", "space_group": "P2_1/c", "property": "electric field gradients and quadrupole couplings", "method": {"name": "r²SCAN+rVV10", "program": "dft", "known_error": "In our tests on 74 crystals, 83 quadrupole couplings of various elements lay typically 10% from the measured ones, and within 25% four times in five, though small ones can be far off."}, "notes": ["The gradients are for atoms at rest. Vzz is the tensor's principal value of largest size. A coupling is the size of eQVzz/h, for the isotope's tabulated quadrupole moment Q (Stone, IAEA, INDC(NDS)-0833, 2021). A site's number counts its element's sites in the structure's order.", "Our tests had no ²H, and no ¹⁴N in a molecule. Where water or a CH₃, NH₃ or NH₄ group turns, a measured coupling is an average, and can be far smaller.", "The remaining notes are on the crystal's structure and ground state.", "In a crystal of molecules, the gap in r²SCAN+rVV10 was typically 35 to 45% narrower than by G₀W₀ in our tests."], "caution": "Some of these results are doubtful; see the notes after them.", "structure": {"cell": {"a": 5.137, "b": 8.934, "c": 15.578, "beta": 100.07}, "sites": [["C", "4e", -0.0052, 0.1589, 0.1923], ["C", "4e", 0.1306, 0.7384, 0.5999], ["C", "4e", 0.1606, 0.611, 0.2383], ["C", "4e", 0.1755, 0.0861, 0.3968], ["C", "4e", 0.3588, 0.6392, 0.6278], ["H", "4e", 0.0416, 0.6512, 0.4325], ["H", "4e", 0.1813, 0.4891, 0.24], ["H", "4e", 0.3263, 0.5698, 0.6827], ["H", "4e", 0.346, 0.1282, 0.5281], ["H", "4e", 0.3588, 0.6589, 0.254], ["H", "4e", 0.3889, 0.5676, 0.5739], ["H", "4e", 0.5376, 0.704, 0.6507], ["O", "4e", 0.1172, 0.6028, 0.3836], ["O", "4e", 0.1926, 0.236, 0.2045], ["N", "4e", 0.0185, 0.2376, 0.9773], ["N", "4e", 0.0414, 0.6553, 0.1513], ["N", "4e", 0.2044, 0.1544, 0.4745], ["S", "4e", 0.3615, 0.5477, 0.8626]], "relaxed_in": "r²SCAN+rVV10", "starting_structure": "a measured one from the Crystallography Open Database"}, "values": {"sites": {"C1": {"Vzz_1e21_V_per_m2": 3.77, "asymmetry": 0.74}, "C2": {"Vzz_1e21_V_per_m2": -2.51, "asymmetry": 0.22}, "C3": {"Vzz_1e21_V_per_m2": 3.62, "asymmetry": 0.34}, "C4": {"Vzz_1e21_V_per_m2": -1.71, "asymmetry": 0.44}, "C5": {"Vzz_1e21_V_per_m2": 1.51, "asymmetry": 0.07}, "H1": {"Vzz_1e21_V_per_m2": 2.37, "asymmetry": 0.16, "isotope": "2H", "quadrupole_coupling_size_MHz": 0.164, "highest_NQR_line_MHz": 0.13}, "H2": {"Vzz_1e21_V_per_m2": 2.56, "asymmetry": 0.09, "isotope": "2H", "quadrupole_coupling_size_MHz": 0.177, "highest_NQR_line_MHz": 0.137}, "H3": {"Vzz_1e21_V_per_m2": 2.7, "asymmetry": 0.04, "isotope": "2H", "quadrupole_coupling_size_MHz": 0.186, "highest_NQR_line_MHz": 0.142}, "H4": {"Vzz_1e21_V_per_m2": 2.68, "asymmetry": 0.2, "isotope": "2H", "quadrupole_coupling_size_MHz": 0.185, "highest_NQR_line_MHz": 0.148}, "H5": {"Vzz_1e21_V_per_m2": 2.59, "asymmetry": 0.1, "isotope": "2H", "quadrupole_coupling_size_MHz": 0.179, "highest_NQR_line_MHz": 0.139}, "H6": {"Vzz_1e21_V_per_m2": 2.82, "asymmetry": 0.04, "isotope": "2H", "quadrupole_coupling_size_MHz": 0.195, "highest_NQR_line_MHz": 0.148}, "H7": {"Vzz_1e21_V_per_m2": 2.75, "asymmetry": 0.04, "isotope": "2H", "quadrupole_coupling_size_MHz": 0.19, "highest_NQR_line_MHz": 0.144}, "O1": {"Vzz_1e21_V_per_m2": 12.6, "asymmetry": 0.34, "isotope": "17O", "quadrupole_coupling_size_MHz": 7.79, "highest_NQR_line_MHz": 2.29}, "O2": {"Vzz_1e21_V_per_m2": -14.2, "asymmetry": 0.09, "isotope": "17O", "quadrupole_coupling_size_MHz": 8.81, "highest_NQR_line_MHz": 2.64}, "N1": {"Vzz_1e21_V_per_m2": 8.04, "asymmetry": 0.75, "Vzz_axis": "at 55° to its shortest bond (to C)", "isotope": "14N", "quadrupole_coupling_size_MHz": 3.97, "highest_NQR_line_MHz": 3.72}, "N2": {"Vzz_1e21_V_per_m2": -6.45, "asymmetry": 0.02, "Vzz_axis": "at 88° to its shortest bond (to C)", "isotope": "14N", "quadrupole_coupling_size_MHz": 3.19, "highest_NQR_line_MHz": 2.41}, "N3": {"Vzz_1e21_V_per_m2": -7.13, "asymmetry": 0.93, "Vzz_axis": "at 90° to the line to its nearest atom, an H", "isotope": "14N", "quadrupole_coupling_size_MHz": 3.53, "highest_NQR_line_MHz": 3.46}, "S": {"Vzz_1e21_V_per_m2": 22.5, "asymmetry": 0.35, "isotope": "33S", "quadrupole_coupling_size_MHz": 37.7, "highest_NQR_line_MHz": 19.2}}}, "ground_state": {"method": "r²SCAN+rVV10", "program": "dft", "energy_above_hull_meV_per_atom": 177, "magnetic_order": "none"}, "notes_on_the_results": {"notes": ["By Löwdin's projections, N1's p orbital along the axis of Vzz holds 0.99 electrons, and the two across it 1.40 each on average; N2's p orbital along the axis of Vzz holds 1.50 electrons, and the two across it 1.19 each on average; N3's p orbital along the axis of Vzz holds 1.52 electrons, and the two across it 1.18 each on average. These counts move charge from anions to cations, so they compare only between sites with like neighbours, and to about 0.03 electron. In our tests such counts followed large changes of a gradient, but not always those of about 10%.", "Where the asymmetry is near 1, Vzz's sign and axis say little.", "The remaining notes are on the crystal's structure and ground state.", "Its volume ends 7% smaller than in the measured structure from which it began. The calculation leaves out thermal and zero-point expansion."]}, "run_times": {"this_property": ["r²SCAN+rVV10 single point with electric field gradients (72 atoms, 60 k-points): 19 s on 16 vCPUs (AMD EPYC).", "r²SCAN+rVV10 single point (72 atoms, 60 k-points): 30 s on 16 vCPUs (AMD EPYC).", "Together these used 13 vCPU-minutes."]}}